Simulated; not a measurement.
{"formula": "Sr3Cu4Zn4", "space_group": "Immm", "property": "Bader charges", "method": {"name": "r²SCAN, with Bader's analysis of the density", "program": "our DFT code", "known_error": "In our tests on over 100 crystals, our DFT code's and VASP's mean charges of an element differed by 0.01 e in the median, and by about 0.3 e at most, in perchlorates, where our DFT code's match a calculation with all the electrons."}, "notes": ["Sites are numbered by element in the order of the structure's list, and are given only where an element's atoms differ by 0.05 e or more.", "A Bader charge is not an oxidation state: in a salt it's usually smaller, and in an alloy it also counts how the atoms share the space.", "Our own script averages the atoms' charges, and gives any maximum of the density on a bond between two like atoms of a non-metal or metalloid to those atoms.", "Electrons between the atoms, as in an electride, count as an atom's unless the density has a maximum there."], "structure": {"cell": {"a": 4.349, "b": 4.33, "c": 24.922}, "sites": [["Sr", "2a", 0, 0, 0], ["Sr", "4j", 0.5, 0, 0.3503], ["Cu", "4i", 0, 0, 0.4505], ["Cu", "4j", 0.5, 0, 0.2008], ["Zn", "4i", 0, 0, 0.2494], ["Zn", "4j", 0.5, 0, 0.1005]], "relaxed_in": "r²SCAN", "starting_structure": "a calculated one from the Alexandria database"}, "values": {"mean_charges_e": {"Sr": 1.35, "Cu": -0.68, "Zn": -0.33}, "charges_of_unlike_sites_e": {"Cu1": -0.75, "Cu2": -0.61, "Zn1": -0.15, "Zn2": -0.52}, "mean_basin_volumes_Å3": {"Sr": 19.9, "Cu": 22.3, "Zn": 21.4}}, "ground_state": {"method": "r²SCAN", "program": "our DFT code", "energy_above_hull_meV_per_atom": 44, "magnetic_order": "none"}, "run_times": {"this_property": ["Our DFT code, r²SCAN single point with Bader charges (11 atoms, 400 k-points): 55 s on 4 vCPUs (AMD EPYC)."]}}